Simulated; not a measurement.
{"formula": "OsAs2", "space_group": "Pnnm", "property": "surface energy and band edges", "of": {"face": "(0 1 0)", "termination": "As, with Os at 0.83 Å beneath it as cut"}, "method": {"name": "r²SCAN on a slab, with HSE06 for the band edges that are marked so", "program": "dft", "known_error": "In our tests on ten faces, ionisation energies were on average 0.4 eV off in HSE06 and 0.8 in r²SCAN, and up to 1.1 and 1.7 too low (MgO), and seven faces' affinities 0.3 and 0.4 eV off on average, and up to 0.9 and 1.2; the surface energy is untested."}, "notes": ["The band edges are the crystal's own, and leave out the face's states in the gap.", "The cut breaks 12.1 Os–As (2.46 Å) bonds per nm², for the two new faces together.", "The slab is bare and stoichiometric. A learned potential (PET-OMat) chose its cut and starting positions, from which r²SCAN relaxed it, with its middle held. A reconstruction may have been missed.", "The values leave out spin–orbit coupling."], "values": {"surface_energy_J_per_m2": 1.64, "ionisation_energy_eV": 5.54, "electron_affinity_eV": 4.73, "ionisation_energy_hse06_eV": 5.88, "electron_affinity_hse06_eV": 4.61, "gap_at_face_eV": 0.39, "filled_surface_states_above_valence_top_eV": 0.29, "empty_surface_states_below_conduction_bottom_eV": 0.12, "tensile_surface_stress_averaged_over_directions_N_per_m": 0.9, "outer_atoms_move_out_from_slab_middle_A": {"As": 0.08}}, "structure": {"cell": {"a": 5.42, "b": 6.208, "c": 3.041}, "sites": [["Os", "2a", 0, 0, 0], ["As", "4g", 0.171, 0.3664, 0]], "relaxed_in": "r²SCAN", "starting_structure": "a measured one from the Crystallography Open Database", "slab": {"atoms": 24, "thickness_A": 24.8, "surface_cell": {"a": 3.04, "b": 5.42, "gamma": 90.0}}}, "ground_state": {"method": "r²SCAN", "program": "dft", "energy_above_hull_meV_per_atom": 0, "magnetic_order": "none"}, "notes_on_the_results": {"notes": ["The band edges in HSE06 rest on its gap for the crystal, of 1.27 eV. In our tests on eight semiconductors of Ru or Ir, HSE06's gaps were 0.3 eV wider than measured on average, and r²SCAN's were the nearer in six.", "The remaining notes are on the crystal's structure and ground state.", "At its size, the gap in r²SCAN is typically 20 to 40% too narrow, by our tests, and can be under half the real one."]}, "run_times": {"this_property": ["The learned potential PET-OMat, first guess at the structure, which DFT may not use (6 atoms): 11 s on 4 vCPUs (Intel Xeon).", "The learned potential PET-OMat, screening and relaxations of candidate slabs, 3 runs (at most 128 atoms): from 24 s (1 face) to 4.6 min (14 faces) on 16 vCPUs (AMD EPYC), summing to 5.7 min.", "r²SCAN relaxation in a fixed cell, 8 runs (cell with vacuum): from 18 s (18 atoms, 40 k-points, 5 steps) to 2.3 min (42 atoms, 36 k-points, 4 steps) on 16 vCPUs, summing to 6.9 min.", "r²SCAN single point, 8 runs: from 14 s (24 atoms, 60 k-points, cell with vacuum) to 1.8 min (36 atoms, 126 k-points, cell with vacuum) on 16 vCPUs, summing to 7.0 min.", "r²SCAN single point, 4 runs: from 19 s (6 atoms, 360 k-points) to 92 s (18 atoms, 60 k-points, cell with vacuum) on 4 vCPUs (Intel Xeon), summing to 3.5 min.", "HSE06 single point with band energies (6 atoms, 180 k-points, bands at 7 k-points): 12 s on 16 vCPUs (AMD EPYC).", "r²SCAN single point with band energies, 2 runs (6 atoms, bands at 1 k-point): 13 s (180 k-points) and 14 s (250 k-points) on 4 vCPUs (Intel Xeon).", "r²SCAN single point with band energies (24 atoms, 60 k-points, bands at 37 k-points, cell with vacuum): 26 s on 16 vCPUs (AMD EPYC).", "HSE06 single point, 3 runs (cell with vacuum): from 42 s (18 atoms, 18 k-points) to 5.0 min (30 atoms, 16 k-points) on 16 vCPUs (Intel Xeon), summing to 7.2 min.", "Together these used 7.6 vCPU-hours.", "These runs were for 3 cuts of its faces together."]}}